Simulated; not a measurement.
{"formula": "EuSi6ON8", "space_group": "Imm2", "property": "relaxed structure and formation energy", "method": {"name": "r²SCAN", "program": "dft", "known_error": "On compounds other than oxides and halides in our tests, it missed measured formation enthalpies by 0.06 eV per atom and volumes by 1.6% on average. Its competing phases and elements may have used any of our builds. Put on one zero, their energies agreed within 0.13 meV per atom in nine of ten, but about one magnetic run in fifty ended in another state."}, "notes": ["The hull is built from a list of measured and predicted phases of these elements, in the same method. Most of those were relaxed by a learned potential and then loosely by DFT, which in a few left the potential's cell as it was.", "A label such as Si1 counts that element's sites, in the structure's order.", "Our list of phases has no other structure of this formula, so none was compared.", "r²SCAN can make the volume of a compound of divalent Eu 5% too small.", "r²SCAN can choose the wrong magnetic order, or give one to a crystal that really has none."], "caution": "Some of these results are doubtful; see the notes after them.", "structure": {"cell": {"a": 8.16, "b": 9.64, "c": 4.838}, "sites": [["Eu", "2a", 0, 0, 0], ["Si", "4d", 0, 0.3377, 0.3807], ["Si", "8e", 0.1945, 0.3392, 0.8841], ["O", "2b", 0, 0.5, 0.2975], ["N", "4c", 0.2302, 0, 0.3493], ["N", "4d", 0, 0.31, 0.7302], ["N", "8e", 0.1724, 0.275, 0.2205]], "relaxed_in": "r²SCAN", "before_relaxation": {"source": "a guess, made by putting other elements into another crystal's structure, and relaxing or resizing it with learned potentials", "space_group": "Imm2", "cell": {"a": 8.126, "b": 9.678, "c": 4.833}, "sites": [["Eu", "2a", 0, 0, 0], ["Si", "4d", 0, 0.3387, 0.3773], ["Si", "8e", 0.1952, 0.3399, 0.8819], ["O", "2b", 0, 0.5, 0.289], ["N", "4c", 0.2279, 0, 0.3478], ["N", "4d", 0, 0.3136, 0.7276], ["N", "8e", 0.1729, 0.2753, 0.2181]]}}, "values": {"formation_energy_eV_per_atom": -1.496, "energy_above_hull_meV_per_atom": 29, "cohesive_energy_eV_per_atom": 5.96, "band_gap_eV": 1.57, "gap_is_direct": true, "least_direct_gap_eV": 1.57, "density_g_per_cm3": 3.91, "volume_Å3_per_atom": 11.89, "magnetic_order": "ferromagnetic", "kind_of_order_is_decided_in_this_method": false, "net_moment_μB_per_formula_unit": 7.0, "dimensions_of_bonding": 3, "is_polar": true, "nearest_neighbours_Å": {"Si–O": 1.62, "Si–N": 1.68, "Eu–N": 2.53}, "neighbours": {"Eu": "8 N (2 at 2.53, 4 at 3.18 and 2 at 3.26 Å, the nearest two 96° apart) [6 more N at 3.67 to 3.70 Å]", "Si1": "1 O at 1.62 Å and 3 N (1 at 1.71 and 2 at 1.72 Å) [SiON₃ tetrahedron, angles 103 to 113°]", "Si2": "4 N at 1.68 to 1.78 Å [SiN₄ tetrahedron, angles 104 to 117°]", "O": "2 Si at 1.62 Å (151° apart)", "N1": "2 Si at 1.68 Å (135° apart) and 1 Eu at 2.53 Å", "N2 and N3": "3 Si at 1.71 to 1.78 Å and 1 Eu at 3.18 to 3.26 Å"}, "shortest_distances_of_other_pairs_Å": {"Si–Si": 2.88, "Eu–Si": 3.47}, "lowest_mixture_of_other_formulas": [{"formula": "Si3N4", "space_group": "P6_3/m", "share_of_atoms": 0.547, "formation_energy_eV_per_atom": -1.283, "structure_is_from": "the Materials Project"}, {"formula": "Eu2Si5N8", "space_group": "Pmn2_1", "share_of_atoms": 0.234, "formation_energy_eV_per_atom": -1.382}, {"formula": "EuSi2O2N2", "space_group": "P1", "share_of_atoms": 0.219, "formation_energy_eV_per_atom": -2.286, "structure_is_from": "the Materials Project"}], "energy_above_that_mixture_meV_per_atom": 29}, "notes_on_the_results": {"notes": ["DFT reaches this structure both by itself and after a learned potential has taken the relaxation's first steps. No distortion of lower symmetry was looked for, except any that an order of spins or orbitals brings, so the crystal may be unstable against one.", "The lowest orders that were compared lie within 1 meV per magnetic atom of each other, so in this method the crystal would order only below about 10 K, if at all, unless other pairs of spins couple more strongly.", "Through its 8 N, Eu shares edges with 10 Si, and corners with 2 Si. Through its 1 O and 3 N, Si1 shares an edge with 1 Eu, and corners with 1 Eu and 7 Si (Si–N/O–Si 112 to 151°). Through its 4 N, Si2 shares edges with 2 Eu, and corners with 7 Si (Si–N–Si 112 to 135°).", "The formation energy is relative to distorted bcc Eu (antiferromagnetic in r²SCAN), diamond Si, O₂ molecules and N₂ molecules.", "The relaxed crystal is itself among the listed phases, one built by analogy with a form of BaSi₆ON₈.", "The magnetic order is undecided, since the lowest states are too close to rank with confidence.", "The gap depends on the order: in r²SCAN and on the same k-points, another state, with opposed spins and no net moment, has a gap that is 0.13 eV wider.", "The band gap is direct, at Γ. Both edges of the gap belong to the majority spin. The valence bands are as high at a point near k = (0.58, 0, 0), to within 0.01 eV. r²SCAN puts europium's filled 4f states too high, so the real gap may be much wider than r²SCAN's. Here k is in the reciprocal axes of the conventional cell."]}, "run_times": {"relaxation_and_ground_state": ["The learned potential PET-OMat, first guess at the structure, which DFT may not use (16 atoms): 11 s on 4 vCPUs (AMD EPYC).", "r²SCAN single point, 6 runs (16 atoms, spin-polarised): from 16 s (45 k-points, light settings) to 26 s (108 k-points, light settings) on 4 vCPUs (Intel Xeon), summing to 1.9 min.", "r²SCAN single point, 5 runs (spin-polarised): from 6 s (32 atoms, 36 k-points, light settings) to 55 s (32 atoms, 128 k-points) on 16 vCPUs, summing to 98 s.", "r²SCAN relaxation (16 atoms, 45 k-points, spin-polarised, 6 steps): 19 s on 16 vCPUs (Intel Xeon).", "r²SCAN relaxation (16 atoms, 32 k-points, spin-polarised, 5 steps): 24 s on 4 vCPUs (Intel Xeon).", "r²SCAN single point with band energies, 2 runs (16 atoms, 256 k-points, spin-polarised): 21 s (bands at 11 k-points) and 28 s (bands at 71 k-points) on 16 vCPUs (Intel Xeon).", "Together these used 54 vCPU-minutes."]}}